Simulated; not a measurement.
{"formula": "Ti5Ir4Pd", "space_group": "P4/mmm", "property": "relaxed structure and formation energy", "method": {"name": "r²SCAN", "program": "dft", "known_error": "On alloys and other crystals with few anions or none in our tests, it missed measured formation enthalpies by 0.05 eV per atom and volumes by 1.5% on average. Its competing phases and elements may have used any of our builds. Put on one zero, their energies agreed within 0.13 meV per atom in nine of ten, but about one magnetic run in fifty ended in another state."}, "notes": ["A learned potential took the relaxation's first steps, and DFT finished it. No distortion of lower symmetry was looked for, except any that an order of spins or orbitals brings, so the crystal may be unstable against one.", "The values with spin–orbit coupling rest on a further run, with no atom moved and the spins started along c. All the others leave it out.", "The hull is built from a list of measured and predicted phases of these elements, in the same method. Most of those were relaxed by a learned potential and then loosely by DFT, which in a few left the potential's cell as it was.", "In our tests the cohesive energies of 22 transition metals missed by 0.4 eV per atom on average, and a compound carries its elements' errors in proportion.", "The states at the Fermi level are averaged over about 0.1 eV.", "A label such as Ti1 counts that element's sites, in the structure's order.", "The formation energy is relative to ω-Ti (lower in r²SCAN than its usual form), fcc Ir and fcc Pd (ferromagnetic in r²SCAN, unlike the real metal; the moments lower that metal by about 10 meV per Pd atom).", "Our list of phases has no other structure of this formula, so none was compared.", "r²SCAN can give a metal moments that are too large, or that the real one lacks, and can choose the wrong order."], "caution": "Some of these results are doubtful; see the notes after them.", "values": {"formation_energy_eV_per_atom": -0.86, "energy_above_hull_meV_per_atom": 25, "cohesive_energy_eV_per_atom": 6.46, "band_gap_eV": 0.0, "states_at_fermi_level_per_eV_per_atom": 0.84, "unenhanced_sommerfeld_coefficient_mJ_per_K2_per_mol_of_atoms": 1.98, "density_g_per_cm3": 12.31, "volume_Å3_per_atom": 15.04, "magnetic_order": "antiferromagnetic", "kind_of_order_is_decided_in_this_method": false, "net_moment_μB_per_formula_unit": 0.0, "formation_energy_with_spin_orbit_eV_per_atom": -0.855, "band_gap_with_spin_orbit_eV": 0.0, "states_at_fermi_level_with_spin_orbit_per_eV_per_atom": 0.84, "dimensions_of_bonding": 3, "is_polar": false, "nearest_neighbours_Å": {"Ti–Ir": 2.66, "Ti–Pd": 2.8}, "neighbours": {"Ti1": "8 Ir at 2.74 Å and 4 Ti at 2.92 Å [cuboctahedron]", "Ti2": "8 Ir (4 at 2.66 and 4 at 2.68 Å) and 4 Ti at 2.92 Å [cuboctahedron]", "Ti3": "4 Ir at 2.71 Å, 4 Pd at 2.80 Å and 4 Ti at 2.92 Å [cuboctahedron]", "Ir1": "8 Ti (4 at 2.66 and 4 at 2.74 Å) and 4 Ir at 2.92 Å [cuboctahedron]", "Ir2": "8 Ti (4 at 2.68 and 4 at 2.71 Å) and 4 Ir at 2.92 Å [cuboctahedron]", "Pd": "8 Ti at 2.80 Å and 4 Pd at 2.92 Å [cuboctahedron]"}, "shortest_distances_of_other_pairs_Å": {"Ir–Pd": 3.65}, "lowest_mixture_of_other_formulas": [{"formula": "TiIr", "space_group": "Cmmm", "share_of_atoms": 0.7, "formation_energy_eV_per_atom": -0.957, "structure_is_from": "OQMD"}, {"formula": "Ti2Ir", "space_group": "I4/mmm", "share_of_atoms": 0.15, "formation_energy_eV_per_atom": -0.781, "structure_is_by_analogy": true}, {"formula": "TiPd2", "space_group": "Immm", "share_of_atoms": 0.15, "formation_energy_eV_per_atom": -0.649, "structure_is_from": "the Materials Project"}], "energy_above_that_mixture_meV_per_atom": 25}, "structure": {"cell": {"a": 2.915, "c": 17.689}, "sites": [["Ti", "1a", 0, 0, 0], ["Ti", "2g", 0, 0, 0.1972], ["Ti", "2g", 0, 0, 0.393], ["Ir", "2h", 0.5, 0.5, 0.1022], ["Ir", "2h", 0.5, 0.5, 0.2936], ["Pd", "1d", 0.5, 0.5, 0.5]], "relaxed_in": "r²SCAN", "before_relaxation": {"source": "a calculated one from the Alexandria database", "space_group": "P4/mmm", "cell": {"a": 2.917, "c": 17.904}, "sites": [["Ti", "1a", 0, 0, 0], ["Ti", "2g", 0, 0, 0.1975], ["Ti", "2g", 0, 0, 0.3932], ["Ir", "2h", 0.5, 0.5, 0.0997], ["Ir", "2h", 0.5, 0.5, 0.2961], ["Pd", "1d", 0.5, 0.5, 0.5]]}}, "notes_on_the_results": {"notes": ["The magnetic order is undecided, since the lowest states are too close to rank with confidence."]}, "run_times": {"relaxation_and_ground_state": ["The learned potential PET-MAD, first guess at the structure, which DFT may not use (10 atoms): 13 s on 4 vCPUs (Intel Xeon).", "r²SCAN single point, 8 runs (10 atoms): from 11 s (200 k-points, light settings) to 47 s (576 k-points, spin-polarised) on 4 vCPUs (AMD EPYC), summing to 3.0 min.", "r²SCAN single point, 8 runs (spin-polarised): from 16 s (20 atoms, 144 k-points, light settings) to 56 s (40 atoms, 64 k-points, light settings) on 16 vCPUs (AMD EPYC), summing to 3.6 min.", "r²SCAN relaxation (10 atoms, 324 k-points, spin-polarised, 6 steps): 16 s on 16 vCPUs (AMD EPYC).", "r²SCAN single point, 2 runs (20 atoms, 100 k-points, spin-polarised, light settings): 56 to 62 s each on 4 vCPUs (AMD EPYC).", "r²SCAN single point, 2 runs (20 atoms, 121 k-points, spin-polarised, light settings): 25 s each on 16 vCPUs (AMD EPYC).", "r²SCAN single point with band energies (20 atoms, 288 k-points, bands at 119 k-points, spin-polarised): 57 s on 16 vCPUs (AMD EPYC).", "r²SCAN single point with density of states (20 atoms, 98 k-points, 784-point k-mesh for the density of states, spin-polarised): 35 s on 16 vCPUs (AMD EPYC).", "r²SCAN+SOC single point with density of states (20 atoms, 98 k-points, 784-point k-mesh for the density of states): 2.4 min on 16 vCPUs (AMD EPYC).", "Together these used 2.7 vCPU-hours."]}}